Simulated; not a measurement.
{"formula": "SrCaZnBi2", "space_group": "Cmc2_1", "property": "dielectric response", "method": {"name": "r²SCAN perturbation theory for the field, and r²SCAN+rVV10 finite displacements for the vibrations, at 0 K", "program": "dft", "known_error": "In our tests against measurements, in r²SCAN, electronic permittivities of main-group and closed-shell compounds were typically 4% too high (65 crystals), and static ones from 20 to 40 were 16% off (20, mostly measured at room temperature)."}, "notes": ["The indices and the reflectance, at normal incidence, hold well below the gap and above the vibrations, and the polarisability is by Clausius and Mossotti's relation. A single permittivity is a mean over directions, and the single index and the reflectance follow from the mean electronic permittivity. The principal indices are listed lowest first, and the birefringence is their spread.", "Tensors have x along a and y in the plane of a and b, and a Born tensor is that of the atom at its site's listed position, with a row for each direction of the field. An element's sites are numbered in the structure's order.", "The listed frequencies are harmonic, at Γ and transverse, with each degenerate set given once. Stability away from Γ wasn't calculated.", "The static permittivity is for a cell that keeps its shape, so it leaves out any part from a piezoelectric strain.", "The remaining notes are on the crystal's structure and ground state.", "Without spin–orbit coupling, the gap in r²SCAN+rVV10 of a compound of Pb, Bi or Po can be far wider than the real one, as it is in PbTe and Bi₂Te₃.", "With spin–orbit coupling a gap in r²SCAN+rVV10 is usually too narrow, so it needn't be nearer the real one than the gap without."], "caution": "Some of these results are doubtful; see the notes after them.", "structure": {"cell": {"a": 4.693, "b": 17.901, "c": 7.327}, "sites": [["Sr", "4a", 0, 0.2024, 0], ["Ca", "4a", 0, 0.0142, 0.2841], ["Zn", "4a", 0, 0.4105, 0.124], ["Bi", "4a", 0, 0.1637, 0.5214], ["Bi", "4a", 0, 0.4341, 0.5093]], "relaxed_in": "r²SCAN+rVV10", "starting_structure": "a calculated one, made by putting other elements into a structure from the Materials Project or the Crystallography Open Database and relaxing it with the learned potential PET-OMat"}, "values": {"static_permittivity": 21.3, "electronic_permittivity": 13.8, "ionic_permittivity": 7.5, "refractive_index": 3.72, "principal_refractive_indices": [3.623, 3.748, 3.788], "birefringence": 0.164, "reflectance_below_the_gap": 0.332, "electronic_polarisability_Å3_per_formula_unit": 29.8, "static_permittivity_tensor": [[19.7, 0, 0], [0, 20.1, 0], [0, 0, 24.2]], "electronic_permittivity_tensor": [[14.0, 0, 0], [0, 13.1, 0], [0, 0, 14.3]], "born_charges_e": [{"site": "Sr", "mean": 2.63, "tensor": [[2.26, 0, 0], [0, 3.57, 0.17], [0, 0.51, 2.08]]}, {"site": "Ca", "mean": 1.92, "tensor": [[2.39, 0, 0], [0, 1.38, 0.39], [0, 0.04, 1.99]]}, {"site": "Zn", "mean": 1.72, "tensor": [[2.19, 0, 0], [0, 1.37, 0.24], [0, -0.18, 1.6]]}, {"site": "Bi1", "mean": -3.17, "tensor": [[-3.5, 0, 0], [0, -3.34, 0.13], [0, -0.18, -2.67]]}, {"site": "Bi2", "mean": -3.1, "tensor": [[-3.34, 0, 0], [0, -2.97, -0.23], [0, -0.22, -3.0]]}], "infrared_active_frequencies_cm-1": [45, 48, 50, 60, 68, 68, 84, 85, 90, 97, 101, 111, 118, 119, 128, 142, 145, 160, 172, 172, 186, 230], "permittivity_that_each_adds": [0.42, 0.07, 0.33, 1.22, 0.0, 0.0, 0.0, 0.0, 0.04, 0.14, 0.38, 0.2, 0.2, 1.76, 0.41, 1.41, 0.17, 0.16, 0.17, 0.09, 0.33, 0.0], "other_optical_frequencies_cm-1": [50, 77, 109, 139, 171], "highest_polar_longitudinal_frequency_cm-1": 230}, "ground_state": {"method": "r²SCAN+rVV10", "program": "dft", "energy_above_hull_meV_per_atom": 0, "magnetic_order": "none"}, "notes_on_the_results": {"notes": ["The least direct gap is only 0.37 eV in r²SCAN+rVV10, whose gaps are usually too narrow, and spin–orbit coupling is left out, so the electronic permittivity and the figures that follow from it may be far off.", "Of the 7.50 that the ions add to the mean permittivity, 1.76 comes from the vibration at 119 cm⁻¹ (kinetic energy 74% Sr and 20% Bi), 1.41 from that at 142 cm⁻¹ (63% Zn and 27% Bi) and 1.22 from that at 60 cm⁻¹ (56% Bi and 32% Sr). The lowest vibration that adds 0.1 or more is at 45 cm⁻¹ (40% Sr, 38% Bi and 20% Zn), and adds 0.42. The polar vibrations' mean frequency, weighted by what each adds and taken over inverse squares, is 85 cm⁻¹.", "The lowest optical vibration's kinetic energy is 40% Sr, 38% Bi and 20% Zn, and the highest one's 96% Ca.", "Spin–orbit coupling closes the gap in r²SCAN+rVV10, so these values, which leave it out, may be far off."]}, "run_times": {"this_property": ["r²SCAN+rVV10 finite-difference Γ-point phonons with their ground state (10 atoms, 160 k-points): 3.0 min on 16 vCPUs (AMD EPYC).", "r²SCAN DFPT permittivity and Born charges with their ground state (10 atoms, 160 k-points, further k-points of its own for the field's response): 88 s on 16 vCPUs (AMD EPYC).", "Together these used 71 vCPU-minutes."]}}